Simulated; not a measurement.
{"formula": "AgMg2InS4", "space_group": "I-42m", "property": "doping limits", "method": {"name": "r²SCAN supercells of the charged native defects, at one k-point, corrected for their size, and set against HSE06's band edges", "program": "VASP 6.6.1, with our DFT code for the band edges and the permittivity, and pydefect 0.10.1 for the correction", "known_error": "Where two crystals' limits differed by 0.75 eV or more, the one with the lower value had reached the higher measured carrier density in 26 of 26 p-type pairs, mostly against three oxides, and 36 of 47 n-type ones, and in wide gaps the limits can be too hopeful by 0.7 eV or more."}, "notes": ["The limits are from vacancies of Ag, Mg, In and S; interstitial Ag, Mg, In and S; the antisites S on Ag, S on Mg, S on In, Ag on S, Mg on S, Mg on Ag, In on S, In on Ag, In on Mg, Ag on Mg, Ag on In and Mg on In. Net charges are in brackets, with any spin. With its electrons paired, each is taken at its usual charges, or, if it has none, at growing charges of both signs, up to one that is too great for it, and beyond 4 only as far as its ions' full charges lead. Unpaired electrons are tried where one of those states has a level for them. A listed state needn't be the defect's stable one anywhere in the gap, and at a high charge may include carriers that the host traps beside it. The supercell has 48 atoms, and its images lie 10.8 Å apart. There, at one mean-value k-point, away from Γ, VASP relaxed 87 defect structures with PBEsol, and then, with r²SCAN, each defect's best at each charge that it held. A relaxation stops, often at its first step in the second functional, once it is predicted to gain under 4 meV more in the first or 8 meV in the second, and that gain is counted. One that runs out of steps may have up to 50 meV left. The size correction (after Kumagai and Oba) uses a static permittivity of 7.4 to 7.6 by axis.", "A limit is the Fermi level at which the first of these native defects costs nothing, and says nothing of whether a dopant dissolves or is shallow.", "The remaining notes are on the crystal's structure and ground state.", "r²SCAN puts Cu's and Ag's filled d levels too high, so such a compound's gap is typically 0.6 to 1.1 eV too narrow, and can close."], "structure": {"cell": {"a": 5.797, "c": 11.238}, "sites": [["Ag", "2a", 0, 0, 0], ["Mg", "4d", 0, 0.5, 0.25], ["In", "2b", 0, 0, 0.5], ["S", "8i", 0.2429, 0.2429, 0.3698]], "relaxed_in": "r²SCAN", "starting_structure": "a calculated one from the Alexandria database"}, "values": {"host_band_gap_eV": 2.82, "p_type_limit_above_valence_band_eV": 0.99, "n_type_limit_below_conduction_band_eV": 0.55, "growth_for_these_limits": "the best for each doping"}, "ground_state": {"method": "r²SCAN", "program": "our DFT code", "energy_above_hull_meV_per_atom": 15, "magnetic_order": "none"}, "notes_on_the_results": {"notes": ["Aligned by the mean electrostatic potential, HSE06's valence-band top lies 0.49 eV below r²SCAN's, and its conduction-band bottom 0.12 eV above r²SCAN's, whose gap is 2.21 eV with the supercell's settings. The chemical potentials are bounded by the crystal's competing phases, calculated in our DFT code with r²SCAN at 0 K. Any lower form of its own formula is ignored. These energies put the crystal 15 meV per atom above its competing phases of other formulas, which is within the functional's error, so it is taken as level with them, which narrows the chemical potentials' range or fixes them.", "p-type limit: 0.99 eV, counted from the valence-band top into the gap. With the Fermi level there, In on Mg (+) costs nothing. This is with chemical potentials, counted from the elements at 0 K, of −0.17 eV for Ag, −3.32 eV for Mg, −2.06 eV for In and −0.04 eV for S, in equilibrium with solid MgS from the Materials Project, solid AgInS₂ from the Materials Project, solid AgS₂ (structure by analogy) and solid Ag₂S from the Materials Project. The limit depends on how stable solid AgS₂ really is, for which only a predicted structure was used.", "In that growth, with the Fermi level at the valence-band top, the formation energies, in the order in which the donors would pin it, are −0.99 eV for In on Mg (+), −0.88 eV for Mg on Ag (+), −1.09 eV for In on Ag (2+), −0.08 eV for interstitial Ag (+), 0.04 eV for interstitial Mg (2+), 0.67 eV for interstitial In (3+), 0.84 eV for the S vacancy (2+), 1.60 eV for Ag on S (3+), 1.71 eV for S on Mg (3+, spin 1/2), 1.19 eV for S on Mg (2+), 1.24 eV for S on Ag (2+, spin 1/2), 2.54 eV for Mg on S (4+), 2.09 eV for S on In (3+), 3.66 eV for Mg on S (5+, spin 1/2), 2.29 eV for In on S (3+), 1.54 eV for interstitial In (2+, spin 1/2), 1.68 eV for S on In (2+, spin 1/2), 0.84 eV for In on Ag (+, spin 1/2), 2.02 eV for Ag on S (2+, spin 1/2), 3.04 eV for Mg on S (3+, spin 1/2), 1.23 eV for S on Ag (+), 1.48 eV for S on Mg (+, spin 1/2), 3.10 eV for Mg on S (2+), 3.28 eV for In on S (2+, spin 1/2), 1.74 eV for S on In (+), 2.08 eV for Ag on S (+), 2.24 eV for interstitial Mg (+, spin 1/2), 2.72 eV for interstitial In (+), 2.80 eV for the S vacancy (+, spin 1/2) and 4.56 eV for In on S (+). Where a defect costs more at a greater charge, by these energies it never takes that charge with the Fermi level in the gap. For In on S (5+) there is only a rough estimate from PBEsol, by which it would pin the Fermi level later. In on Mg (+) has 4 S at 2.50 Å, where Mg had 4 S at 2.45 Å.", "n-type limit: 0.55 eV, counted from the conduction-band bottom into the gap. With the Fermi level there, Ag on Mg (−) costs nothing. This is with chemical potentials, counted from the elements at 0 K, of 0.00 eV for Ag, −2.71 eV for Mg, −1.02 eV for In and −0.64 eV for S, in equilibrium with elemental Ag, solid MgS from the Materials Project, solid AgInS₂ from the Materials Project and solid MgIn₂S₄ from the Materials Project.", "In that growth, with the Fermi level at the conduction-band bottom, the formation energies, in the order in which the acceptors would pin it, are −0.55 eV for Ag on Mg (−), −0.47 eV for Mg on In (−), −0.34 eV for the Ag vacancy (−), −0.11 eV for the Mg vacancy (2−), 0.06 eV for Ag on In (2−), 1.58 eV for the In vacancy (3−), 1.63 eV for S on Mg (2−), 0.88 eV for Ag on In (−, spin 1/2), 1.87 eV for interstitial S (2−), 2.00 eV for the In vacancy (2−, spin 1/2), 1.23 eV for the Mg vacancy (−, spin 1/2), 1.32 eV for In on Mg (−), 4.72 eV for Ag on S (3−), 3.22 eV for the S vacancy (2−), 4.08 eV for Ag on S (2−, spin 1/2), 2.25 eV for interstitial S (−, spin 1/2), 2.53 eV for S on Mg (−, spin 1/2), 2.64 eV for the S vacancy (−, spin 1/2), 5.44 eV for In on S (2−, spin 1/2), 6.72 eV for Mg on S (2−), 3.62 eV for Ag on S (−) and 4.86 eV for In on S (−). Where a defect costs more at a greater charge, by these energies it never takes that charge with the Fermi level in the gap. For S on Mg (4−) and Mg on S (4−) there is only a rough estimate from PBEsol, by which each would pin the Fermi level later. Ag on Mg (−) has 4 S at 2.55 Å, where Mg had 4 S at 2.45 Å.", "HSE06 often falls short in a gap this wide. DD-RSH-CAM, a hybrid whose exact exchange follows the crystal's screening in r²SCAN, puts the band edges 3.6 eV apart, by our DFT code and without spin–orbit coupling. With its edges in place of HSE06's, the same defects would give a p-type limit of 1.52 eV and an n-type limit of 0.81 eV. In our tests on four oxides and nitrides, published n-type limits lay within about 0.2 eV of DD-RSH-CAM's, and three p-type ones between the two hybrids'.", "S on Ag (3+) and S on Mg (4+) are left out, since each doesn't hold that charge here, and takes electrons from the valence band or from distant atoms. Mg on S (−), Mg on S (3−) and In on S (3−) are left out, since each doesn't hold that charge here, and gives electrons to the conduction band or to distant atoms. Whether a defect holds a charge was tested only in PBEsol or r²SCAN, so a state that is left out might be held with the Fermi level between r²SCAN's band edge and HSE06's. A hole or an electron in a wide orbital that is made of a band's own states is taken to move with that band's edge from r²SCAN to HSE06. The formation energies above include that change, which is 0.49 eV for Mg on S (5+, spin 1/2)."]}, "run_times": {"this_property": ["Our DFT code, r²SCAN single point (8 atoms, 75 k-points): 7 s on 4 vCPUs (AMD EPYC).", "Our DFT code, HSE06 single point (8 atoms, 75 k-points): 27 s on 16 vCPUs (AMD EPYC).", "Our DFT code, r²SCAN single point with band energies (8 atoms, 5×5×5 k-mesh, bands at 4 k-points): 8 s on 4 vCPUs (AMD EPYC).", "Our DFT code, r²SCAN DFPT Γ-point phonons, permittivity and Born charges with their ground state (8 atoms, 75 k-points, further k-points of its own for the field's response): 19 s on 16 vCPUs (AMD EPYC).", "pydefect, finite-size charge corrections, 140 runs: 2 to 3 s each on 4 vCPUs, summing to 5.2 min.", "Our DFT code, r²SCAN DFPT permittivity and Born charges with their ground state (8 atoms, 75 k-points, further k-points of its own for the field's response): 34 s on 4 vCPUs (AMD EPYC).", "Our DFT code, RPA@r²SCAN dielectric matrix at one q-point with its ground state (8 atoms, 4 k-points, 788 empty bands, 150 eV screening cutoff): 19 s on 16 vCPUs (AMD EPYC).", "Our DFT code, DD-RSH-CAM single point (8 atoms, 75 k-points): 38 s on 16 vCPUs (AMD EPYC).", "Its runs, timed or not, include those on the perfect crystal, and any on an element, but not those behind its hull of competing phases."]}}